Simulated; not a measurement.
{"formula": "CsSb2", "space_group": "C2/m", "property": "Mössbauer parameters", "of": {"nucleus": "121Sb"}, "method": {"name": "r²SCAN+rVV10", "program": "dft", "known_error": "In our tests its isomer shifts missed 16 measured ones by 0.5 mm/s on average, and its quadrupole couplings missed 83 measured ones of various elements, three of them Sb's, by 10% in the median."}, "notes": ["The parameters are for atoms at rest. Velocities are for the γ ray of 37.13 keV. The coupling is eQVzz, for the ground level's tabulated quadrupole moment Q of −543 mb (Stone, IAEA, INDC(NDS)-0833, 2021). A site's number counts its element's sites in the structure's order.", "The isomer shift is against InSb, from the density at the nucleus by a straight line that is fitted to the measured shifts of 16 sites. In our tests that line put InSb itself at +0.47 mm/s, and not at zero. How well it ranks similar crystals hasn't been tested.", "Spin–orbit coupling is left out, which can move the gradients at and beside Sb. In our tests it moved some heavy elements' by next to nothing, and Bi's in Bi₂Se₃ by over half.", "The remaining notes are on the crystal's structure and ground state.", "Without spin–orbit coupling, a narrow gap in r²SCAN+rVV10 of a compound of Sb, Te, Hg or Tl can be too wide as well as too narrow."], "structure": {"cell": {"a": 14.588, "b": 4.182, "c": 8.795, "beta": 105.86}, "sites": [["Cs", "4i", 0.1655, 0, 0.2022], ["Sb", "4i", 0.0924, 0, 0.61], ["Sb", "4i", 0.4352, 0, 0.1895]], "relaxed_in": "r²SCAN+rVV10", "starting_structure": "a calculated one from the Alexandria database"}, "values": {"sites": {"Sb1": {"isomer_shift_mm_per_s": -1.34, "quadrupole_coupling_mm_per_s": 7.59, "Vzz_1e21_V_per_m2": -17.3, "asymmetry": 0.07, "Vzz_axis": "at 60° to its shortest bond (to Sb)"}, "Sb2": {"isomer_shift_mm_per_s": -0.92, "quadrupole_coupling_mm_per_s": 21.12, "Vzz_1e21_V_per_m2": -48.2, "asymmetry": 0.32, "Vzz_axis": "at 89° to its shortest bond (to Sb)"}}, "mean_isomer_shift_mm_per_s": -1.13}, "ground_state": {"method": "r²SCAN+rVV10", "program": "dft", "energy_above_hull_meV_per_atom": 0, "magnetic_order": "none"}, "notes_on_the_results": {"notes": ["By Löwdin's projections, Sb1's valence shell holds 1.69 s and 3.21 p electrons, of which the p orbital along the axis of Vzz holds 1.23 electrons, and the two across it 0.99 each on average; Sb2's valence shell holds 1.69 s and 3.50 p electrons, of which the p orbital along the axis of Vzz holds 1.54 electrons, and the two across it 0.98 each on average. These counts move charge from anions to cations, so they compare only between sites with like neighbours, and to about 0.03 electron. In our tests such counts followed large changes of a gradient, but not always those of about 10%. In a few test crystals an s electron was worth about −19 mm/s of shift, and a p electron +1."]}, "run_times": {"this_property": ["r²SCAN+rVV10 single point with electric field gradients (6 atoms, 144 k-points): 34 s on 4 vCPUs (Intel Xeon).", "r²SCAN+rVV10 single point (6 atoms, 144 k-points): 49 s on 4 vCPUs (Intel Xeon).", "Together these used 5.5 vCPU-minutes."]}}